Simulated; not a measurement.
{"formula": "Sc4Ta2Ga3N3", "space_group": "C2/c", "property": "plasma frequency and Fermi velocity", "method": {"name": "r²SCAN", "program": "The DFT code and BoltzTraP2 26.3.1", "known_error": "In our tests on 28 metals, its plasma frequencies missed the measured ones by 13% in the median and were mostly too high, most of all in the magnets Fe and FeSn, at 1.7 and 2.6 times the measured."}, "notes": ["BoltzTraP2 interpolated the bands from 1214 irreducible k-points. The sums over the Fermi surface are at 300 K, without spin–orbit coupling. The plasma frequency is Drude's, unscreened. All electrons are taken to have one mean free path λ, which isn't calculated. Correlations that make electrons heavier are left out."], "values": {"plasma_frequency_eV": 2.96, "rms_fermi_velocity_1e5_m_per_s": 4.6, "resistivity_times_mean_free_path_1e-16_ohm_m2": 27.6, "lowest_plasma_frequency_eV": 1.27, "highest_plasma_frequency_eV": 3.52, "resistivity_times_mean_free_path_along_best_axis_1e-16_ohm_m2": 19.7, "resistivity_times_mean_free_path_along_worst_axis_1e-16_ohm_m2": 109}, "structure": {"cell": {"a": 9.58, "b": 5.553, "c": 13.853, "beta": 103.28}, "sites": [["Sc", "8f", 0.114, 0.077, 0.0929], ["Sc", "8f", 0.2164, 0.0872, 0.407], ["Ta", "8f", 0.0588, 0.4154, 0.9214], ["Ga", "4e", 0, 0.8696, 0.25], ["Ga", "8f", 0.1432, 0.439, 0.249], ["N", "4c", 0.25, 0.25, 0], ["N", "8f", 0.0835, 0.2489, 0.4998]], "relaxed_in": "r²SCAN", "starting_structure": "a calculated one from the Open Quantum Materials Database"}, "ground_state": {"method": "r²SCAN", "program": "dft", "energy_above_hull_meV_per_atom": 114, "magnetic_order": "none"}, "notes_on_the_results": {"notes": ["The plasma frequency is 3.52 eV along b, 3.50 along a and 1.27 normal to the ab plane, with a root mean square of 2.96. On their own k-mesh, these sums have 0.24 states per eV and atom at the Fermi level.", "The resistivity times λ is 19.7 × 10⁻¹⁶ Ω m² at 3° from a, 20.5 along b and 109 at 3° from the normal to the ab plane, with a harmonic mean of 27.6."]}, "run_times": {"this_property": ["r²SCAN single point with band energies, 7 runs (24 atoms, 144 k-points): from 49 s (bands at 70 k-points) to 2.4 min (bands at 320 k-points) on 16 vCPUs, summing to 9.9 min.", "BoltzTraP2, band interpolation and Boltzmann transport, 4 runs (24 atoms, 7 bands): from 3 s (70 irreducible k-points) to 7 s (1,214 irreducible k-points) on 4 vCPUs (Intel Xeon), summing to 17 s.", "Together these used 2.6 vCPU-hours."]}}